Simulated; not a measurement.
{"formula": "Sr5Al5Sn", "space_group": "P-6m2", "property": "Mössbauer parameters", "of": {"nucleus": "119Sn"}, "method": {"name": "r²SCAN", "program": "dft", "known_error": "In our tests its isomer shifts missed 27 measured ones by 0.12 mm/s on average, and its splittings were typically a quarter off, and too large for tin(II)."}, "notes": ["The parameters are for atoms at rest. Velocities are for the γ ray of 23.87 keV. The splitting has the sign of eQVzz, for the excited level's tabulated quadrupole moment Q of −132 mb (Stone, IAEA, INDC(NDS)-0833, 2021).", "The isomer shift is against CaSnO₃ or SnO₂, from the density at the nucleus by a straight line that is fitted to the measured shifts of 27 sites. How well it ranks similar crystals hasn't been tested.", "Spin–orbit coupling is left out, which can move the gradients at and beside Sn. In our tests it moved some heavy elements' by next to nothing, and Bi's in Bi₂Se₃ by over half."], "values": {"sites": {"Sn": {"isomer_shift_mm_per_s": 1.93, "quadrupole_splitting_mm_per_s": -0.26, "Vzz_1e21_V_per_m2": 3.1, "asymmetry": 0, "Vzz_axis": "along c (towards a neighbouring Sr)"}}}, "structure": {"cell": {"a": 5.82, "c": 10.836}, "sites": [["Sr", "1a", 0, 0, 0], ["Sr", "2h", "1/3", "2/3", 0.3265], ["Sr", "2i", "2/3", "1/3", 0.1946], ["Al", "2g", 0, 0, 0.3087], ["Al", "3k", 0.8274, 0.1726, 0.5], ["Sn", "1c", "1/3", "2/3", 0]], "relaxed_in": "r²SCAN", "starting_structure": "a calculated one, made by putting other elements into a structure from the Materials Project or the Crystallography Open Database and relaxing it with the learned potential PET-OMat"}, "ground_state": {"method": "r²SCAN", "program": "dft", "energy_above_hull_meV_per_atom": 2, "magnetic_order": "none"}, "notes_on_the_results": {"notes": ["At Sn, a coarser mesh of k-points changes the quadrupole splitting by 0.04 mm/s.", "By Löwdin's projections, Sn's valence shell holds 1.35 s and 3.17 p electrons, of which the p orbital along the axis of Vzz holds 1.02 electrons, and the two across it 1.08 each on average. These counts move charge from anions to cations, so they compare only between sites with like neighbours, and to about 0.03 electron. In our tests an imbalance of under 0.2 electron followed the gradient poorly. In a few test crystals an s electron was worth about +3.6 mm/s of shift, and a p electron −0.4."]}, "run_times": {"this_property": ["r²SCAN single point with electric field gradients (11 atoms, 726 k-points): 9 s on 16 vCPUs (AMD EPYC).", "r²SCAN single point with electric field gradients (11 atoms, 405 k-points): 19 s on 4 vCPUs (AMD EPYC).", "r²SCAN single point (11 atoms, 405 k-points): 23 s on 4 vCPUs (AMD EPYC).", "Together these used 5.2 vCPU-minutes."]}}